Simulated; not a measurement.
{"formula": "Cm2WN4", "space_group": "Fddd", "property": "relaxed structure and formation energy", "method": {"name": "r²SCAN", "program": "dft", "known_error": "On compounds of Pa to Cm in our tests, with or without rVV10, it missed over 50 measured formation enthalpies by 0.07 to 0.08 eV per atom and 147 volumes by 2.2% on average."}, "notes": ["DFT took every step of the relaxation. No distortion of lower symmetry was looked for, except any that an order of spins or orbitals brings, so the crystal may be unstable against one.", "The values with spin–orbit coupling rest on a further run, with no atom moved and the spins started along c. All the others leave it out. With Pa to Cm we haven't tested the coupling's effect on the formation energy against measurement, and it can differ much between functionals and between programs.", "The hull is built from a list of measured and predicted phases of these elements, in the same method. Most of those were relaxed by a learned potential and then loosely by DFT, which in a few left the potential's cell as it was.", "In our tests the cohesive energies of 22 transition metals missed by 0.4 eV per atom on average, and a compound carries its elements' errors in proportion.", "In our tests the cohesive energies of Th to Cm missed by up to 1 eV per atom.", "The density takes Cm's mass number as 247.", "Our list of phases has no other structure of this formula, so none was compared.", "Nearly all the compounds of Cm from which the hull is built are copies of like elements' compounds, so a missing competing phase is likelier than usual.", "Curium has no stable isotope, so this crystal is radioactive.", "The gap in r²SCAN is typically 20 to 30% too narrow, by our tests.", "With spin–orbit coupling a gap in r²SCAN is usually too narrow, so it needn't be nearer the real one than the gap without.", "r²SCAN can choose the wrong magnetic order, or give one to a crystal that really has none."], "structure": {"origin_choice": 2, "cell": {"a": 6.597, "b": 10.468, "c": 12.743}, "sites": [["Cm", "16f", 0.125, 0.435, 0.125], ["W", "8a", 0.125, 0.125, 0.125], ["N", "32h", 0.0357, 0.2594, 0.4492]], "relaxed_in": "r²SCAN", "before_relaxation": {"source": "a guess, made by putting other elements into another crystal's structure, with its cell estimated from like compounds, by learned potentials and a fit to DFT's volumes", "space_group": "Fddd", "origin_choice": 2, "cell": {"a": 6.642, "b": 10.512, "c": 12.777}, "sites": [["Cm", "16f", 0.125, 0.4331, 0.125], ["W", "8a", 0.125, 0.125, 0.125], ["N", "32h", 0.0355, 0.2589, 0.4494]]}}, "values": {"formation_energy_eV_per_atom": -1.289, "energy_above_hull_meV_per_atom": 0, "cohesive_energy_eV_per_atom": 6.24, "band_gap_eV": 1.27, "gap_is_direct": false, "least_direct_gap_eV": 1.32, "density_g_per_cm3": 11.08, "volume_Å3_per_atom": 15.71, "magnetic_order": "antiferromagnetic", "kind_of_order_is_decided_in_this_method": true, "net_moment_μB_per_formula_unit": 0.0, "formation_energy_with_spin_orbit_eV_per_atom": -1.274, "band_gap_with_spin_orbit_eV": 1.14, "dimensions_of_bonding": 3, "is_polar": false, "nearest_neighbours_Å": {"W–N": 1.87, "Cm–N": 2.39}, "neighbours": {"Cm": "6 N (2 at 2.39, 2 at 2.48 and 2 at 2.55 Å) and 1 W at 3.25 Å [distorted CmN₆ trigonal prism]", "W": "4 N at 1.87 Å and 2 Cm at 3.25 Å [WN₄ tetrahedron, angles 99 to 119°]", "N": "1 W at 1.87 Å and 3 Cm (1 at 2.39, 1 at 2.48 and 1 at 2.55 Å)"}, "shortest_distances_of_other_pairs_Å": {"Cm–Cm": 3.53}, "lowest_mixture_of_other_formulas": [{"formula": "CmWN3", "space_group": "C2/c", "share_of_atoms": 0.714, "formation_energy_eV_per_atom": -1.094, "structure_is_by_analogy": true}, {"formula": "CmN", "space_group": "Fm-3m", "share_of_atoms": 0.286, "formation_energy_eV_per_atom": -1.573, "structure_is_by_analogy": true}], "energy_above_that_mixture_meV_per_atom": -58}, "notes_on_the_results": {"notes": ["Through its 6 N, Cm shares edges with 4 Cm and 1 W, and corners with 4 Cm (Cm–N–Cm 131°) and 4 W. Through its 4 N, W shares edges with 2 Cm, and corners with 8 Cm.", "The formation energy is relative to antiferromagnetic distorted double hcp Cm, bcc W and N₂ molecules.", "The relaxed crystal is itself among the listed phases, one built by analogy with a form of Sm₂WN₄.", "The band gap is indirect, from a point near k = (0, 0.67, 0) to Γ. The least direct gap lies at Γ. Here k is in the reciprocal axes of the conventional cell."]}, "run_times": {"relaxation_and_ground_state": ["r²SCAN single point, 8 runs (spin-polarised): from 16 s (14 atoms, 45 k-points) to 70 s (28 atoms, 32 k-points, light settings) on 4 vCPUs, summing to 4.3 min.", "r²SCAN single point, 8 runs (spin-polarised): from 18 s (28 atoms, 32 k-points, light settings) to 65 s (14 atoms, 192 k-points) on 16 vCPUs, summing to 5.0 min.", "r²SCAN relaxation, 2 runs (14 atoms, spin-polarised): 1.8 min (105 k-points, 7 steps) and 3.7 min (192 k-points, 6 steps) on 16 vCPUs (Intel Xeon).", "r²SCAN single point with band energies, 2 runs (14 atoms, 192 k-points, spin-polarised): 54 s (bands at 11 k-points) and 87 s (bands at 60 k-points) on 16 vCPUs (Intel Xeon).", "r²SCAN single point with band energies (14 atoms, 32 k-points, bands at 9 k-points, spin-polarised): 58 s on 4 vCPUs (Intel Xeon).", "r²SCAN+SOC single point with band energies, 2 runs (14 atoms, 32 k-points): 2.1 min (bands at 9 k-points) and 5.2 min (with a search for the band edges over many further k-points) on 16 vCPUs (Intel Xeon).", "Together these used 5.7 vCPU-hours."]}}